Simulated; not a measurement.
{"formula": "K6OBr3", "space_group": "R-3c", "property": "Bader charges", "method": {"name": "r²SCAN+rVV10, with Bader's analysis of the density", "program": "our DFT code", "known_error": "In our tests on over 100 crystals, our DFT code's and VASP's mean charges of an element differed by 0.01 e in the median, and by about 0.3 e at most, in perchlorates, where our DFT code's match a calculation with all the electrons."}, "notes": ["A Bader charge is not an oxidation state: in a salt it's usually smaller, and in an alloy it also counts how the atoms share the space.", "Our own script averages the atoms' charges, and gives any maximum of the density on a bond between two like atoms of a non-metal or metalloid to those atoms.", "The remaining notes are on the crystal's structure and ground state.", "r²SCAN+rVV10 can choose the wrong magnetic order, or give one to a crystal that really has none."], "caution": "The crystal's structure or ground state is in some doubt; see the notes after the results.", "values": {"mean_charges_e": {"K": 0.77, "O": -1.51, "Br": -0.88}, "mean_basin_volumes_Å3": {"K": 24.3, "O": 20.0, "Br": 49.1}, "electrons_outside_the_atoms_per_formula_unit": 0.47}, "structure": {"cell": {"a": 12.509, "c": 14.938}, "sites": [["K", "36f", 0.0241, 0.1768, 0.3987], ["O", "6b", 0, 0, 0], ["Br", "18e", 0.3724, 0, 0.25]], "relaxed_in": "r²SCAN+rVV10", "starting_structure": "a calculated one from the Alexandria database"}, "ground_state": {"method": "r²SCAN+rVV10", "program": "our DFT code", "energy_above_hull_meV_per_atom": 18, "magnetic_order": "antiferromagnetic"}, "notes_on_the_results": {"notes": ["The density has maxima away from the nuclei, whose 0.47 electrons per formula unit belong to no atom.", "The basins leave out 7% of the cell, where the density is under 0.001 electrons per bohr³ or belongs to no atom.", "The remaining notes are on the crystal's structure and ground state.", "Each spin is spread over several atoms or lies between them. The spin density's absolute value adds up to 0.90 μB per formula unit, and the moments within atomic spheres, without their signs, to 0.06. The state that counts as parallel spins has a net moment of 0.99 μB per formula unit.", "In rougher runs, whose k-points may differ, another magnetic order lies only 0.9 meV per K above the one that is given, and has a gap in r²SCAN+rVV10 that is about 0.3 eV narrower."]}, "run_times": {"this_property": ["Our DFT code, r²SCAN+rVV10 single point with Bader charges (20 atoms, 128 k-points, spin-polarised): 8.1 min on 4 vCPUs (Intel Xeon)."]}}